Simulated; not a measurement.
{"formula": "KTmCdBr6", "space_group": "P-31c", "property": "relaxed structure and formation energy", "method": {"name": "r²SCAN+rVV10", "program": "our DFT code"}, "notes": ["A learned potential took the relaxation's first steps, and DFT finished it. No distortion of lower symmetry was looked for, except any that an order of spins or orbitals brings, so the crystal may be unstable against one.", "The hull is built from a list of measured and predicted phases of these elements, in the same method. Most of those were relaxed by a learned potential and then loosely by DFT, which in a few left the potential's cell as it was.", "Our list of phases has no other structure of this formula, so none was compared.", "Tm is calculated as trivalent, with its 4f electrons held in the core, so their moment and levels are left out. Its PAW file is pslibrary's, regenerated with an added f projector that was set by agreement with VASP.", "Holding 4f in the core leaves false steps in formation energy from one lanthanide to the next. The energy above the hull mostly cancels these steps. A frozen 4f shell overstates the lanthanides' contraction. In our r²SCAN tests against measured cells, insulators' volumes were typically 2% too large with Pr or Nd and 1 to 2% too small with Dy to Tm, against 0.5% too large with Y, La or Lu. Tm's empty 4f level may really lie below the conduction band, and narrow the gap.", "The gap in r²SCAN+rVV10 is usually too narrow, unless a real 4f level lies inside it."], "structure": {"cell": {"a": 7.121, "c": 13.839}, "sites": [["K", "2b", 0, 0, 0], ["Tm", "2c", "1/3", "2/3", 0.25], ["Cd", "2d", "2/3", "1/3", 0.25], ["Br", "12i", 0.0024, 0.3706, 0.1344]], "relaxed_in": "r²SCAN+rVV10", "before_relaxation": {"source": "a calculated one from the Alexandria database", "space_group": "P-31c", "cell": {"a": 7.24, "c": 14.603}, "sites": [["K", "2b", 0, 0, 0], ["Tm", "2c", "1/3", "2/3", 0.25], ["Cd", "2d", "2/3", "1/3", 0.25], ["Br", "12i", 0.0043, 0.373, 0.1394]]}}, "values": {"formation_energy_eV_per_atom": -1.731, "energy_above_hull_meV_per_atom": 21, "band_gap_eV": 4.06, "gap_is_direct": true, "least_direct_gap_eV": 4.06, "density_g_per_cm3": 4.37, "volume_Å3_per_atom": 33.76, "magnetic_order_without_4f_moments": "none", "dimensions_of_bonding": 3, "is_polar": false, "nearest_neighbours_Å": {"Tm–Br": 2.75, "Cd–Br": 2.78, "K–Br": 3.22}, "neighbours": {"K": "6 Br at 3.22 Å [KBr₆ octahedron]", "Tm": "6 Br at 2.75 Å [TmBr₆ octahedron, angles 84 to 97°]", "Cd": "6 Br at 2.78 Å [CdBr₆ octahedron, angles 84 to 97°]", "Br": "1 Tm at 2.75 Å, 1 Cd at 2.78 Å and 1 K at 3.22 Å"}, "lowest_mixture_of_other_formulas": [{"formula": "K2TmBr5", "space_group": "Pnma", "share_of_atoms": 0.444, "formation_energy_eV_per_atom": -2.093, "structure_is_by_analogy": true}, {"formula": "CdBr2", "space_group": "P6_3mc", "share_of_atoms": 0.333, "formation_energy_eV_per_atom": -1.048, "structure_is_from": "the Materials Project"}, {"formula": "TmBr3", "space_group": "C2/m", "share_of_atoms": 0.222, "formation_energy_eV_per_atom": -2.126, "structure_is_by_analogy": true}], "energy_above_that_mixture_meV_per_atom": 21}, "notes_on_the_results": {"notes": ["Through its 6 Br, Tm shares edges with 3 Cd. Through its 6 Br, Cd shares edges with 3 Tm. That count leaves out K.", "The formation energy is relative to bcc K, hcp Tm (taken without spin, though weak 5d moments would lower that metal by about 25 meV per atom in r²SCAN with 4f frozen), hcp Cd and solid Br₂.", "No moments survive from a start with parallel spins.", "The band gap is direct, at Γ."], "on_the_method": {"known_error": "On compounds with a large volume per atom in our tests, it missed measured formation enthalpies by 0.06 eV per atom and volumes by 1.7% on average. Its competing phases and elements may have used any of our builds. Put on one zero, their energies agreed within 0.13 meV per atom in nine of ten, but about one magnetic run in fifty ended in another state."}}, "run_times": {"relaxation_and_ground_state": ["The learned potential PET-OMat, first guess at the structure, which DFT may not use (18 atoms): 12 s on 4 vCPUs (AMD EPYC).", "Our DFT code, r²SCAN+rVV10 single point, 2 runs (18 atoms): 7 s (75 k-points) and 10 s (32 k-points, spin-polarised) on 16 vCPUs (Intel Xeon).", "Our DFT code, r²SCAN+rVV10 relaxation (18 atoms, 32 k-points, 7 steps): 25 s on 16 vCPUs (Intel Xeon).", "Our DFT code, r²SCAN+rVV10 single point with band energies, 2 runs (18 atoms, 32 k-points): 12 s (bands at 28 k-points) and 22 s (bands at 16 k-points) on 16 vCPUs (Intel Xeon).", "Together these used 21 vCPU-minutes."]}}